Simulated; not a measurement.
{"formula": "TlCdBr3", "space_group": "Pnma", "property": "lattice thermal conductivity", "of": {"temperature_K": 300}, "method": {"name": "the phonons' Boltzmann equation with three-phonon, four-phonon and isotope scattering, and wave-like tunnelling between branches, on forces from r²SCAN+rVV10", "program": "The DFT code, phono3py 4.13 and FourPhonon 1.3, with our own scripts for the force constants", "known_error": "In our tests near 300 K, some in PBEsol, crystals that were too anharmonic for this method or had imaginary modes came out at 0.3 to 4 times the measured value."}, "notes": ["An element's sites are numbered in the order in which the structure lists them.", "Wavevectors q are in the reciprocal axes of the conventional cell.", "The vibrations are calculated without spin–orbit coupling, which can shift them with such heavy atoms.", "The remaining notes are on the crystal's structure and ground state.", "Without spin–orbit coupling, the gap in r²SCAN+rVV10 of a halide of Tl or Pb is typically about 10% too narrow.", "With spin–orbit coupling a gap in r²SCAN+rVV10 is usually too narrow, so it needn't be nearer the real one than the gap without."], "caution": "Some of these results are doubtful; see the notes after them.", "structure": {"cell": {"a": 9.331, "b": 4.115, "c": 15.331}, "sites": [["Tl", "4c", 0.0666, 0.25, 0.1758], ["Cd", "4c", 0.3333, 0.25, 0.9431], ["Br", "4c", 0.2093, 0.25, 0.7856], ["Br", "4c", 0.3361, 0.25, 0.5067], ["Br", "4c", 0.4744, 0.25, 0.1056]], "relaxed_in": "r²SCAN+rVV10", "starting_structure": "a measured one from the Crystallography Open Database"}, "values": {"conductivity_W_per_m_K": null}, "ground_state": {"method": "r²SCAN+rVV10", "program": "dft", "energy_above_hull_meV_per_atom": 0, "magnetic_order": "none"}, "notes_on_the_results": {"notes": ["The conductivity isn't settled, since at 300 K the calculated widths of its phonons are on average 8.1% of their frequencies, and we trust this perturbation theory only up to 8%. The fitted force constants give no imaginary phonon.", "The solution itself came to 0.40 W/(m K), as a mean over directions. That and the figures below may be far off, and count as no values. In our tests, crystals that were too anharmonic mostly came out at 0.4 to 0.9 times their measured conductivities, but CuI at 4 times. The force constants were fitted to the forces in 70 randomly displaced supercells, with Born charges found by perturbation theory with r²SCAN.", "By direction, the solution came to 0.34 W/(m K) along a, 0.54 along b and 0.33 along c.", "The heat capacity is 1.38 MJ/(m³ K). In displacements as large as classical thermal motion's, the cubic forces are 26% of the harmonic ones. The strongest bonds set that figure, which says little of a loosely held atom. Over all the modes, most of which carry little heat, the phonons' widths are on average 8.1% of their frequencies. Four-phonon collisions make 17% of the scattering of those that carry the heat.", "Half of the heat is carried by phonons below 20 cm⁻¹, and nine tenths below 85, in a spectrum that reaches 176. Half is carried by free paths of over 10.0 nm, in modes that hold 0.61% of the heat capacity. Half is carried by phonons that are faster than 1.1 km/s, and half by those that live longer than 6.9 ps. These medians follow whichever modes still carry the heat, so more scattering can raise them.", "By frequency, in steps of 20 cm⁻¹ from zero, the shares of the heat are 49, 28, 7, 4, 3 and 3%, with 5% above 120. By branch, counted from the lowest at each wavevector, the first 6 carry 25, 16, 12, 4, 12 and 2%, and the other 54 together 28%.", "These are the 8 modes with the largest shares of the heat on this mesh of 315 wavevectors, each with its number of equivalent wavevectors, its frequency, speed and lifetime, and their joint share: branch 3 at q = (0, 1/15, 0), ×2, 14 cm⁻¹, 2.5 km/s, 22 ps, 3.8%; branch 1 at q = (1/7, 1/15, 0), ×4, 8 cm⁻¹, 1.1 km/s, 60 ps, 3.5%; branch 3 at q = (1/7, 0, 0), ×2, 11 cm⁻¹, 2.1 km/s, 30 ps, 3.5%; branch 5 at q = (0, 1/15, 1/3), ×4, 23 cm⁻¹, 2.3 km/s, 10 ps, 3.3%; branch 1 at q = (0, 1/15, 0), ×2, 8 cm⁻¹, 1.4 km/s, 56 ps, 3.2%; branch 5 at q = (1/7, 0, 1/3), ×4, 22 cm⁻¹, 2.3 km/s, 8.6 ps, 2.8%; branch 2 at q = (0, 0, 1/3), ×2, 10 cm⁻¹, 1.3 km/s, 32 ps, 2.4%; branch 1 at q = (1/7, 1/15, 1/3), ×8, 12 cm⁻¹, 1.2 km/s, 16 ps, 2.4%. The modes nearest Γ also stand for the longer waves that the mesh misses, so their shares, and those of the lowest frequencies, depend on the mesh. The four-phonon rates are sampled at random, so the lifetime and share of a mode that is scattered mostly that way can be far off.", "It would be 15% higher without four-phonon scattering, the same with one isotope of each element, and the same by relaxation times, which treat every collision as resisting the flow. Tunnelling between modes gives 36% of it, or 0.15 W/(m K), which is left out of the shares of the heat above. Our own correction for the longest sound waves, which phono3py's mesh samples poorly, gives 10% of the conductivity. In grains of 100 nm, whose walls scatter every phonon, it is 0.36 W/(m K), or 90% as much. That includes 0.15 W/(m K) of tunnelling, which was calculated again with the walls' scattering added to the modes' widths. Of the heat in those grains, tunnelling aside, half is carried below 23 cm⁻¹ and nine tenths below 96, and the lowest three branches carry 47%. With tunnelling, the conductivity within such a grain is 0.31 W/(m K) along a, 0.48 along b and 0.29 along c. Tunnelling isn't calculated again for the mean values without four-phonon scattering and with one isotope of each element, but is held at 0.15 W/(m K).", "By the fitted force constants, the lowest optical mode at Γ is 21 cm⁻¹, moving the atoms mostly along a, with 84% of its kinetic energy on Tl and 14% on Br (12% on Br1); and the lowest mode of the waves that double the cell, at q = (0, 0, 1/2), is 14 cm⁻¹, moving the atoms mostly along a, with 47% of its kinetic energy on Tl, 36% on Br (13% on Br1 and 12% on Br2) and 17% on Cd. Under 40 cm⁻¹ the fit can be off by tens of cm⁻¹, and can hide a weak instability. A mode can be low because its atoms are heavy, so these shares needn't show which atom is held most loosely.", "At 300 K its phonons are strongly damped. Heat then also shifts their frequencies, which is left out, and can change the value by a third or more.", "A separate calculation of its harmonic spectrum, by frozen waves, found no imaginary mode at its own wavevectors."]}, "run_times": {"this_property": ["Drawing of randomly displaced supercells: 2 s on 4 vCPUs (AMD EPYC).", "r²SCAN+rVV10 single point, 74 runs: from 6 s (60 atoms, 2 k-points) to 28 s (100 atoms, 4 k-points) on 16 vCPUs, summing to 18 min.", "r²SCAN DFPT permittivity and Born charges with their ground state (20 atoms, 16 k-points, further k-points of its own for the field's response): 24 s on 16 vCPUs (AMD EPYC).", "phono3py and FourPhonon, phonon Boltzmann transport with three-phonon scattering and randomly sampled four-phonon processes, after a fit of force constants to given forces (20 atoms, 315 three-phonon q-points): 3.3 min on 16 vCPUs (AMD EPYC).", "Together these used 5.9 vCPU-hours."]}}